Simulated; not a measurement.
{"formula": "CsCrP2SeS6", "space_group": "C2", "property": "electric field gradients and quadrupole couplings", "method": {"name": "r²SCAN+rVV10", "program": "dft", "known_error": "In our tests on 74 crystals, none a known magnet or with a U, 83 quadrupole couplings lay typically 10% from the measured ones, but small ones can be far off, and in four salts with nearly degenerate d orbitals Fe's Mössbauer splittings were mostly 1.6 to 3 times too large."}, "notes": ["The gradients are for atoms at rest. Vzz is the tensor's principal value of largest size. A coupling is the size of eQVzz/h, for the isotope's tabulated quadrupole moment Q (Stone, IAEA, INDC(NDS)-0833, 2021). A site's number counts its element's sites in the structure's order.", "The gradients are those of the magnetic state, whose order, uneven filling of the orbitals or slight distortion can give a site a gradient or an asymmetry that the structure's symmetry forbids. Where it makes a site's atoms differ, the largest is given. An NQR line leaves out the hyperfine field of that order, which would split it.", "The remaining notes are on the crystal's structure and ground state.", "Without a U, the gap in r²SCAN+rVV10 of a compound with moments on an open d shell can be several times too narrow.", "r²SCAN+rVV10 can choose the wrong magnetic order, or give one to a crystal that really has none."], "caution": "Some of these results are doubtful; see the notes after them.", "values": {"sites": {"Cs": {"Vzz_1e21_V_per_m2": 6.41, "asymmetry": 0.8, "isotope": "133Cs", "quadrupole_coupling_size_MHz": 0.532, "highest_NQR_line_MHz": 0.106}, "Cr": {"Vzz_1e21_V_per_m2": -0.43, "asymmetry": 0.38, "isotope": "53Cr", "quadrupole_coupling_size_MHz": 1.56, "highest_NQR_line_MHz": 0.797}, "P": {"Vzz_1e21_V_per_m2": 2.2, "asymmetry": 0.41}, "Se": {"Vzz_1e21_V_per_m2": -47.9, "asymmetry": 0.47}, "S1": {"Vzz_1e21_V_per_m2": 18.0, "asymmetry": 0.44, "Vzz_axis": "towards a neighbouring P", "isotope": "33S", "quadrupole_coupling_size_MHz": 30.3, "highest_NQR_line_MHz": 15.6}, "S2": {"Vzz_1e21_V_per_m2": 16.9, "asymmetry": 0.52, "Vzz_axis": "towards a neighbouring P", "isotope": "33S", "quadrupole_coupling_size_MHz": 28.3, "highest_NQR_line_MHz": 14.8}, "S3": {"Vzz_1e21_V_per_m2": 17.2, "asymmetry": 0.6, "Vzz_axis": "towards a neighbouring P", "isotope": "33S", "quadrupole_coupling_size_MHz": 28.8, "highest_NQR_line_MHz": 15.2}}}, "structure": {"cell": {"a": 8.749, "b": 9.496, "c": 6.854, "beta": 96.82}, "sites": [["Cs", "2a", 0, 0, 0], ["Cr", "2b", 0, 0.6044, 0.5], ["P", "4c", 0.205, 0.2548, 0.577], ["Se", "2b", 0, 0.1069, 0.5], ["S", "4c", 0.1404, 0.4298, 0.7119], ["S", "4c", 0.1556, 0.6335, 0.2333], ["S", "4c", 0.1788, 0.7768, 0.6593]], "relaxed_in": "r²SCAN+rVV10", "starting_structure": "a calculated one from the Open Quantum Materials Database"}, "ground_state": {"method": "r²SCAN+rVV10", "program": "dft", "energy_above_hull_meV_per_atom": 1, "magnetic_order": "antiferromagnetic"}, "notes_on_the_results": {"notes": ["By Löwdin's projections, S1's p orbital along the axis of Vzz holds 1.17 electrons, and the two across it 1.70 each on average; S2's p orbital along the axis of Vzz holds 1.18 electrons, and the two across it 1.68 each on average; S3's p orbital along the axis of Vzz holds 1.18 electrons, and the two across it 1.68 each on average. These counts move charge from anions to cations, so they compare only between sites with like neighbours, and to about 0.03 electron. In our tests such counts followed large changes of a gradient, but not always those of about 10%.", "Where the asymmetry is near 1, Vzz's sign and axis say little."]}, "run_times": {"this_property": ["r²SCAN+rVV10 single point with electric field gradients (22 atoms, 72 k-points, spin-polarised): 87 s on 16 vCPUs (Intel Xeon).", "r²SCAN+rVV10 single point (22 atoms, 72 k-points, spin-polarised): 2.0 min on 16 vCPUs (Intel Xeon).", "Together these used 55 vCPU-minutes."]}}